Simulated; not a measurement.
{"formula": "Ag2ZnGa5", "space_group": "C2/m", "property": "Bader charges", "method": {"name": "r²SCAN, with Bader's analysis of the density", "program": "our DFT code", "known_error": "In our tests on over 100 crystals, our DFT code's and VASP's mean charges of an element differed by 0.01 e in the median, and by about 0.3 e at most, in perchlorates, where our DFT code's match a calculation with all the electrons."}, "notes": ["Sites are numbered by element in the order of the structure's list, and are given only where an element's atoms differ by 0.05 e or more.", "A Bader charge is not an oxidation state: in a salt it's usually smaller, and in an alloy it also counts how the atoms share the space.", "Our own script averages the atoms' charges, and gives any maximum of the density on a bond between two like atoms of a non-metal or metalloid to those atoms.", "Electrons between the atoms, as in an electride, count as an atom's unless the density has a maximum there."], "values": {"mean_charges_e": {"Ag": -0.24, "Zn": 0.16, "Ga": 0.07}, "charges_of_unlike_sites_e": {"Ga1": 0.07, "Ga2": 0.13, "Ga3": 0.0}, "mean_basin_volumes_Å3": {"Ag": 18.7, "Zn": 15.2, "Ga": 16.9}}, "structure": {"cell": {"a": 9.065, "b": 6.029, "c": 5.578, "beta": 115.72}, "sites": [["Ag", "2a", 0, 0, 0], ["Ag", "2b", 0, 0.5, 0], ["Zn", "2c", 0, 0, 0.5], ["Ga", "2d", 0, 0.5, 0.5], ["Ga", "4e", 0.25, 0.25, 0], ["Ga", "4f", 0.25, 0.25, 0.5]], "relaxed_in": "r²SCAN", "starting_structure": "a calculated one from the Alexandria database"}, "ground_state": {"method": "r²SCAN", "program": "our DFT code", "energy_above_hull_meV_per_atom": 108, "magnetic_order": "none"}, "notes_on_the_results": {"notes": ["The remaining notes are on the crystal's structure and ground state.", "The crystal's relaxation began in space group P-1 with 8 atoms in the primitive cell, and ended within 0.03 Å of the higher symmetry of space group C2/m."]}, "run_times": {"this_property": ["Our DFT code, r²SCAN single point with Bader charges (8 atoms, 640 k-points): 21 s on 16 vCPUs (AMD EPYC)."]}}